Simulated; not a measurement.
{"formula": "HgGa4P4Se", "space_group": "R3m", "property": "point defect", "of": {"defect": "Se on P's site", "site": ["P", "3a", 0, 0, 0.0494]}, "method": {"name": "HSE06 supercell at one k-point, with the atoms held where r²SCAN left them after a search in PBEsol, and corrected for its size", "program": "VASP 6.6.1, with our DFT code for the band gap and the permittivities, and pydefect 0.10.1 for the correction"}, "notes": ["Only the nearest neighbours are listed, so longer bonds may be left out.", "A shallow level's depth isn't the hybrid's own, since the model takes its mass and permittivity from the study in r²SCAN.", "The remaining notes are on the crystal's structure and ground state.", "With spin–orbit coupling a gap in r²SCAN is usually too narrow, so it needn't be nearer the real one than the gap without."], "caution": "The crystal's structure or ground state is in some doubt; see the notes after the results.", "values": {"host_band_gap_eV": 1.63, "stable_charges": [1, 0], "transition_levels": [{"charges": "+1/0", "above_valence_band_eV": 1.63, "below_conduction_band_eV": 0.0, "kind": "shallow donor"}]}, "structure": {"cell": {"a": 3.904, "c": 49.27}, "sites": [["Hg", "3a", 0, 0, 0], ["Ga", "3a", 0, 0, 0.1919], ["Ga", "3a", 0, 0, 0.398], ["Ga", "3a", 0, 0, 0.5885], ["Ga", "3a", 0, 0, 0.795], ["P", "3a", 0, 0, 0.0494], ["P", "3a", 0, 0, 0.2399], ["P", "3a", 0, 0, 0.4461], ["P", "3a", 0, 0, 0.843], ["Se", "3a", 0, 0, 0.6374]], "relaxed_in": "r²SCAN", "starting_structure": "a calculated one, made by putting other elements into a structure from the Materials Project or the Crystallography Open Database and relaxing it with the learned potential PET-OMat"}, "ground_state": {"method": "r²SCAN", "program": "our DFT code", "energy_above_hull_meV_per_atom": 29, "magnetic_order": "none"}, "notes_on_the_results": {"notes": ["Charges from +1 to −1 were calculated, in a supercell of 70 atoms whose images lie 10.3 Å apart. There, at one mean-value k-point, away from Γ, VASP relaxed 14 defect structures with PBEsol, and then, with r²SCAN, the best at each charge that the defect held. A relaxation stops, often at its first step in the second functional, once it is predicted to gain under 4 meV more in the first or 8 meV in the second, and that gain is counted. One that runs out of steps may have up to 50 meV left. The size correction (after Kumagai and Oba) uses a static permittivity of 12.9 to 14.5 by axis. Of three sites it is on the one that is lowest at a charge of +1, by 0.04 and 0.11 eV in PBEsol. Its other charges were started only there, and on another site its levels may differ. Of the four sites that P has, only three were calculated.", "VASP then ran HSE06 on two of the defect's structures and on the perfect cell, with the atoms held. Those are the states that were stable in r²SCAN or might become so, and the hybrid hasn't tested any other charge. The valence-band top is the perfect cell's highest level, moved by r²SCAN's step from its k-point to the true top, and the gap of 1.6 eV is HSE06's by our DFT code. These values leave out spin–orbit coupling, which narrows the ground state's gap by 0.11 eV.", "As the Fermi level rises through the gap, the defect's charge goes from +1 to 0. (+1/0) is shallow: no deeper state of its electron was found, and a hydrogen-like model with a calculated band mass of 0.13 free-electron masses binds it by under 0.01 eV. No negative state was found to be stable in the gap (though the crossing (+1/−1) lies only 0.08 eV inside the conduction band).", "Counting from the valence-band top, the study from r²SCAN's energies, in the same gap, has (+1/−1) at 1.56 eV.", "At a charge of +1, it has 3 Ga at 2.53 Å and 1 Hg at 2.91 Å, where P had 3 Ga at 2.38 Å and 1 Hg at 2.43 Å.", "The remaining notes are on the crystal's structure and ground state.", "Without spin–orbit coupling, a narrow gap in r²SCAN of a compound of Sb, Te, Hg or Tl can be too wide as well as too narrow."], "on_the_method": {"known_error": "This sort of defect wasn't checked systematically, but donors' levels deeper than 0.1 eV were 0.3 eV from measured ones on average, and anion vacancies' 0.5 eV."}}, "run_times": {"this_property": ["Our DFT code, r²SCAN single point (10 atoms, 49 k-points): 11 s on 4 vCPUs (AMD EPYC).", "Our DFT code, HSE06 single point with band energies (10 atoms, 100 k-points, bands at 2 k-points): 40 min on 16 vCPUs (AMD EPYC).", "Our DFT code, r²SCAN single point with band energies (10 atoms, 121 k-points, bands at 4 k-points): 13 s on 4 vCPUs (AMD EPYC).", "Our DFT code, r²SCAN DFPT Γ-point phonons, permittivity and Born charges with their ground state (10 atoms, 128 k-points, 1,024-point k-mesh for the density and further k-points of its own for the field's response): 2.3 min on 16 vCPUs (AMD EPYC).", "pydefect, finite-size charge corrections, 15 runs: 2 to 3 s each on 4 vCPUs, summing to 31 s.", "Its runs, timed or not, include those on the perfect crystal, and the semilocal search for the defect's structures."]}}